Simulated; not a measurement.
{"formula": "Ba2TeSe3", "space_group": "Immm", "property": "orbital make-up of the electronic states", "method": {"name": "r²SCAN+rVV10, with Löwdin's projections of the states", "program": "our DFT code", "known_error": "In our tests on 61 crystals, our DFT code and VASP agreed within 0.05 eV on a centre and 1 point on a share nine times in ten, but another choice of orbitals often changes a share by 10 to 60% of itself, and typically moves a centre by 0.1 eV, or by 0.3 for an early metal's d and 0.7 for a metal's p."}, "notes": ["Our DFT code projects the states on free atoms' orbitals, made orthogonal by Löwdin's method, and our own script averages over energy, so counts and shares are approximate.", "A shell's centre is the mean energy of the middle 80% of its filled states, over all its element's atoms, and its marks are the means around their 10% and 90% points. Its count includes its share of the bonds, so a formally empty shell has one too.", "Energies are from the Fermi level, and states are counted down to −17 eV. A shell may have gaps between its marks, so its centre is a mean and needn't be a level. Weight in a distant band can pull a mark far out, and the centre too.", "Densities of states are of both spins, and are converged to about 5%, except beside narrow peaks and in dips. Those at the Fermi level are averaged over about 0.1 eV, so beside a steep edge they take in its tail.", "The rest of the states lies in shells that aren't named, such as most elements' outer s, or in no orbital, as between the atoms. Most metals' empty p shells aren't projected on, so their neighbours' counts and shares take in part of that weight.", "The empty d shell of Ba is projected on for the shares, and not for the counts.", "The d shell of Ba is wide enough to take in part of the neighbours' states, so its weight at the Fermi level can be too high.", "These states are calculated without spin–orbit coupling, which would split Ba 5p, Se 4p and Te 5p."], "structure": {"cell": {"a": 4.34, "b": 5.388, "c": 17.029}, "sites": [["Ba", "4i", 0, 0, 0.3542], ["Te", "2a", 0, 0, 0], ["Se", "2d", 0.5, 0, 0.5], ["Se", "4i", 0, 0, 0.1656]], "relaxed_in": "r²SCAN+rVV10", "starting_structure": "a calculated one from the Alexandria database"}, "values": {"filled_shells": {"Ba 5p": {"electrons_per_atom": 6.0, "centre_eV": -13.53, "lower_mark_eV": -14.1, "upper_mark_eV": -12.8}, "Te 5s": {"electrons_per_atom": 1.9, "centre_eV": -11.35, "lower_mark_eV": -14.5, "upper_mark_eV": -5.0}, "Te 5p": {"electrons_per_atom": 3.8, "centre_eV": null, "lower_mark_eV": null, "upper_mark_eV": -0.6}, "Se 4p": {"electrons_per_atom": 5.1, "centre_eV": -2.56, "lower_mark_eV": -5.1, "upper_mark_eV": -1.4}}, "states_at_the_fermi_level_per_eV_per_atom": 0.15, "mean_states_per_eV_per_atom_in_ranges_from_the_fermi_level": {"−1.5 to 0 eV": 0.29, "−0.3 to 0 eV": 0.18, "0 to 0.3 eV": 0.14, "0 to 1.5 eV": 0.12}, "shares_at_the_fermi_level_percent": {"Te 5p": 55, "Se 4p": 35, "Ba 5d": 3, "Te 5s": 2, "the rest": 5}, "states_at_the_fermi_level_per_eV_per_atom_of_its_element": {"Ba 5d": 0.013, "Te 5s": 0.019, "Te 5p": 0.49, "Se 4p": 0.1}}, "ground_state": {"method": "r²SCAN+rVV10", "program": "our DFT code", "energy_above_hull_meV_per_atom": 43, "magnetic_order": "none"}, "notes_on_the_results": {"notes": ["Part of Te 5p lies far down, among the s bands, which pull its lower mark down to −8.4 eV, and can pull its centre too, which comes out at −3.49 eV, so neither is given as a value.", "Within 1.5 eV of the Fermi level the density of states, per eV and atom and averaged over about 0.1 eV, is highest (0.91) at the lower end of that range. Within 1.5 eV of the Fermi level it is lowest (0.046) at +0.70 eV."]}, "run_times": {"this_property": ["Our DFT code, r²SCAN+rVV10 single point with density of states, 2 runs (6 atoms, 9×9×9 k-mesh, 16×16×16 k-mesh for the density of states): 44 s each on 16 vCPUs (AMD EPYC).", "Of these, the runs added for the analysis of the shells (methods run: r²SCAN+rVV10) used 12 vCPU-minutes.", "Of these, the runs added for the analysis of the Fermi level (methods run: r²SCAN+rVV10) used 12 vCPU-minutes.", "A calculation may also rest on runs that weren't added for it."]}}